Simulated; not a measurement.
{"formula": "Sr5Ge2Sb2", "space_group": "Cmce", "property": "Bader charges", "method": {"name": "r²SCAN+rVV10, with Bader's analysis of the density", "program": "our DFT code", "known_error": "In our tests on over 100 crystals, our DFT code's and VASP's mean charges of an element differed by 0.01 e in the median, and by about 0.3 e at most, in perchlorates, where our DFT code's match a calculation with all the electrons."}, "notes": ["A Bader charge is not an oxidation state: in a salt it's usually smaller, and in an alloy it also counts how the atoms share the space.", "Our own script averages the atoms' charges, and gives any maximum of the density on a bond between two like atoms of a non-metal or metalloid to those atoms.", "The values leave out spin–orbit coupling.", "The remaining notes are on the crystal's structure and ground state.", "r²SCAN+rVV10 can choose the wrong magnetic order, or give one to a crystal that really has none."], "caution": "The crystal's structure or ground state is in some doubt; see the notes after the results.", "structure": {"cell": {"a": 16.777, "b": 8.518, "c": 8.523}, "sites": [["Sr", "4a", 0, 0, 0], ["Sr", "16g", 0.142, 0.1713, 0.331], ["Ge", "8f", 0, 0.1018, 0.6019], ["Sb", "8d", 0.1981, 0, 0]], "relaxed_in": "r²SCAN+rVV10", "starting_structure": "a calculated one from the Alexandria database"}, "values": {"mean_charges_e": {"Sr": 1.36, "Ge": -1.41, "Sb": -2.0}, "mean_basin_volumes_Å3": {"Sr": 22.0, "Ge": 42.6, "Sb": 54.6}}, "ground_state": {"method": "r²SCAN+rVV10", "program": "our DFT code", "energy_above_hull_meV_per_atom": 66, "magnetic_order": "antiferromagnetic"}, "notes_on_the_results": {"notes": ["The remaining notes are on the crystal's structure and ground state.", "The ground state's band edges weren't searched for again with spin–orbit coupling, so its gap with that may be too wide.", "In r²SCAN+rVV10, a gap as narrow as this crystal's is often half the real one, or less."]}, "run_times": {"this_property": ["Our DFT code, r²SCAN+rVV10 single point with Bader charges (36 atoms, 72 k-points, spin-polarised): 5.5 min on 16 vCPUs (Intel Xeon)."]}}